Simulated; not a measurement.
{"formula": "TcSO6F", "space_group": "P2_1/c", "property": "relaxed structure and formation energy", "method": {"name": "r²SCAN+rVV10", "program": "dft", "known_error": "On layered crystals in our tests, it missed measured formation enthalpies by 0.08 eV per atom and volumes by 1.9% on average. Its competing phases and elements may have used any of our builds. Put on one zero, their energies agreed within 0.13 meV per atom in nine of ten, but about one magnetic run in fifty ended in another state."}, "notes": ["A learned potential took the relaxation's first steps, and DFT finished it. No distortion of lower symmetry was looked for, except any that an order of spins or orbitals brings, so the crystal may be unstable against one.", "The hull is built from a list of measured and predicted phases of these elements, in the same method. Most of those were relaxed by a learned potential and then loosely by DFT, which in a few left the potential's cell as it was.", "In our tests the cohesive energies of 22 transition metals missed by 0.4 eV per atom on average, and a compound carries its elements' errors in proportion.", "The density takes Tc's mass number as 98.", "A label such as O1 counts that element's sites, in the structure's order.", "Our list of phases has no other structure of this formula, so none was compared.", "Technetium has no stable isotope, so this crystal is radioactive.", "The gap in r²SCAN+rVV10 is typically 20 to 30% too narrow, by our tests."], "values": {"formation_energy_eV_per_atom": -1.45, "energy_above_hull_meV_per_atom": 0, "cohesive_energy_eV_per_atom": 4.53, "band_gap_eV": 3.27, "gap_is_direct": false, "least_direct_gap_eV": 3.33, "density_g_per_cm3": 3.44, "volume_Å3_per_atom": 13.12, "magnetic_order": "none", "dimensions_of_bonding": 2, "is_polar": false, "nearest_neighbours_Å": {"S–O": 1.45, "S–F": 1.54, "Tc–O": 1.67}, "neighbours": {"Tc": "6 O (3 at 1.67 to 1.68 and 3 at 2.23 to 2.28 Å)", "S": "3 O at 1.45 Å and 1 F at 1.54 Å", "O1, O2 and O3": "1 Tc at 1.67 to 1.68 Å", "O4, O5 and O6": "1 S at 1.45 Å and 1 Tc at 2.23 to 2.28 Å (S–O–Tc 129 to 134°)", "F": "1 S at 1.54 Å"}, "lowest_mixture_of_other_formulas": [{"formula": "Tc2O5(SO4)2", "space_group": "Pba2", "share_of_atoms": 0.756, "formation_energy_eV_per_atom": -1.331, "structure_is_by_analogy": true}, {"formula": "TcO2F3", "space_group": "P2_1/c", "share_of_atoms": 0.133, "formation_energy_eV_per_atom": -1.927, "structure_is_by_analogy": true}, {"formula": "SO2F2", "space_group": "P4_12_12", "share_of_atoms": 0.111, "formation_energy_eV_per_atom": -1.669, "structure_is_from": "the Materials Project"}], "energy_above_that_mixture_meV_per_atom": -2}, "structure": {"cell": {"a": 6.812, "b": 7.949, "c": 8.811, "beta": 97.99}, "sites": [["Tc", "4e", 0.2358, 0.1567, 0.1562], ["S", "4e", 0.4023, 0.7315, 0.5634], ["O", "4e", 0.0615, 0.1026, 0.2633], ["O", "4e", 0.1392, 0.1177, 0.974], ["O", "4e", 0.2531, 0.1337, 0.6681], ["O", "4e", 0.3377, 0.6129, 0.6713], ["O", "4e", 0.4626, 0.141, 0.3647], ["O", "4e", 0.4611, 0.6564, 0.427], ["F", "4e", 0.2148, 0.668, 0.0014]], "relaxed_in": "r²SCAN+rVV10", "before_relaxation": {"source": "a calculated one from the Materials Project", "space_group": "P2_1/c", "cell": {"a": 7.318, "b": 8.349, "c": 9.255, "beta": 97.27}, "sites": [["Tc", "4e", 0.2459, 0.1532, 0.1542], ["S", "4e", 0.4147, 0.7249, 0.5736], ["O", "4e", 0.0873, 0.0956, 0.2635], ["O", "4e", 0.1481, 0.1106, 0.9811], ["O", "4e", 0.2486, 0.143, 0.6627], ["O", "4e", 0.3599, 0.6023, 0.672], ["O", "4e", 0.4663, 0.1518, 0.3527], ["O", "4e", 0.4712, 0.6651, 0.4383], ["F", "4e", 0.2317, 0.6819, 0.0205]]}}, "notes_on_the_results": {"notes": ["Through its 6 O, Tc shares corners with 3 S. Through its 3 O and 1 F, S shares corners with 3 Tc.", "The strongest bonds, judged by their lengths, form layers, and the shortest contact between those is O–O at 2.75 Å.", "The formation energy is relative to hcp Tc, orthorhombic S₈, O₂ molecules and F₂ molecules.", "The relaxed crystal is itself among the listed phases, one from the Materials Project, and the Materials Project or the COD lists a sample in its space group.", "No moments survive from a start with parallel spins.", "The band gap is indirect, from a point near k = (0.19, 0, 0.41) to the zone-boundary point k = (0.5, 0, 0). The least direct gap lies at a point near k = (0.23, 0.04, 0.28). Here k is in the reciprocal axes of the conventional cell."]}, "run_times": {"relaxation_and_ground_state": ["The learned potential PET-MAD, first guess at the structure, which DFT may not use (36 atoms): 16 s on 4 vCPUs (Intel Xeon).", "r²SCAN+rVV10 single point (36 atoms, 24 k-points, spin-polarised): 19 s on 16 vCPUs (AMD EPYC).", "r²SCAN+rVV10 relaxation, 2 runs (36 atoms): 20 s (90 k-points, 2 steps) and 35 s (24 k-points, 11 steps) on 16 vCPUs (AMD EPYC).", "r²SCAN+rVV10 single point with band energies, 2 runs (36 atoms, 24 k-points): 16 s (bands at 26 k-points) and 21 s (bands at 75 k-points) on 16 vCPUs (AMD EPYC).", "Together these used 31 vCPU-minutes."]}}